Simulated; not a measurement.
{"formula": "Tl3Mg2US6", "space_group": "C2/m", "property": "refractive index and optical absorption", "method": {"name": "r²SCAN by independent particles, moved to HSE06's gap, without excitons, local fields, phonons or spin–orbit coupling", "program": "dft", "known_error": "We have no test on magnets, and in our tests on 54 other crystals with direct gaps over 1.2 eV, it missed the refractive index measured below the gap by 3% on average."}, "notes": ["Spin–orbit coupling, which is left out, splits a partly filled f shell, and may change the gap and this spectrum markedly.", "The onsets share the error of HSE06's gap. We have no test on such magnets, and in our tests on four magnetic dioxides of actinides HSE06 missed the measured gap by 0.3 eV on average.", "The remaining notes are on the crystal's structure and ground state.", "A partly filled 5f shell has several states in r²SCAN, and a calculation can end in one that is up to 0.1 eV per atom above the lowest, with another gap and another ranking of the magnetic orders.", "The ground state's moments on uranium are the spins alone, without the orbital moments that spin–orbit coupling brings. The real moments on uranium, and their order, may be quite different, or they may vanish.", "r²SCAN puts the filled 5f levels of uranium too high and the empty ones too low, so the real gap may be much wider than r²SCAN's.", "With spin–orbit coupling a gap in r²SCAN is usually too narrow, so it needn't be nearer the real one than the gap without.", "r²SCAN can choose the wrong magnetic order, or give one to a crystal that really has none."], "caution": "Some of these results are doubtful; see the notes after them.", "structure": {"cell": {"a": 6.658, "b": 11.537, "c": 7.83, "beta": 106.38}, "sites": [["Tl", "2a", 0, 0, 0], ["Tl", "4g", 0, 0.3319, 0], ["Mg", "4h", 0, 0.1666, 0.5], ["U", "2d", 0, 0.5, 0.5], ["S", "4i", 0.2339, 0, 0.6933], ["S", "8j", 0.2291, 0.3349, 0.6911]], "relaxed_in": "r²SCAN", "starting_structure": "a calculated one from the Alexandria database"}, "values": {"refractive_index_at_long_wavelengths": 2.64, "electronic_permittivity": 6.95, "refractive_index_at_589_nm": 2.86, "refractive_index_at_589_nm_by_polarisation": {"along b": 2.8, "along a": 2.8, "perpendicular to the ab plane": 2.99}, "birefringence_at_long_wavelengths": 0.149, "birefringence_at_589_nm": 0.186, "abbe_number": null, "onset_of_direct_absorption_at_1_per_μm_eV": 2.74, "onset_above_band_gap_eV": 0.61, "onset_of_direct_absorption_at_10_per_μm_eV": 3.05, "direct_absorption_at_589_nm_per_μm": 0, "efficiency_of_an_ideal_solar_cell_0.5_μm_thick_by_direct_absorption_percent": 7.7}, "ground_state": {"method": "r²SCAN", "program": "dft", "energy_above_hull_meV_per_atom": 0, "magnetic_order": "antiferromagnetic"}, "notes_on_the_results": {"notes": ["Every transition is moved up by 0.90 eV, which makes the least direct gap 2.37 eV, as in HSE06. The band gap in HSE06 is 2.13 eV, and without phonons nothing is absorbed between the two.", "The transition across r²SCAN's least direct gap is forbidden or nearly so: its Kane energy 2|p|²/m is under 0.01 eV. The first transition at that point whose mean Kane energy is 1 eV or more lies 1.41 eV higher.", "Direct absorption that is under 1 per μm, but can still matter in a thick piece, begins at the least direct gap of 2.37 eV.", "Some polarisation reaches 1 per μm at 2.51 eV, but from 2.55 to 2.72 eV none does, and only at 2.79 eV do they all. The first polarisation lies along b and the last along a, 90° apart. In between, the strongest absorption falls back to 0.17 per μm, at 2.67 eV.", "Up to 9 eV, the mean ε₂, smoothed by 0.1 eV, has a peak of 11 at 6.1 eV.", "The mean index rises by 0.2308 from 656 to 486 nm, for an Abbe number of 8.1, which doesn't count, since the crystal absorbs at or near those wavelengths.", "Sunlight (AM1.5G) offers 12.0 mA/cm² above the band gap of 2.13 eV, of which a film 500 nm thick on a mirror, with no reflection at its front, absorbs 4.6 by direct transitions. With only the radiative loss of a perfect absorber with that gap, a film's efficiency would be 7.7%.", "In a magnet one shift for all transitions is crude, and those within an ion's own shell, which colour many such crystals, are missing. With Tl and uranium, spin–orbit coupling could lower the edge by anything from almost nothing to about 1.2 eV, and no value from this spectrum is corrected for that. If p, d or f levels of Tl and uranium form a band edge, spin–orbit coupling mixes them, which can brighten a weak or forbidden transition, though not one that parity forbids, and can shrink the spread between polarisations. r²SCAN misplaces the f levels of uranium, so the transitions from or to them are unreliable.", "A weaker band lies below the main absorption, and the onset at 1 per μm may be either's."]}, "run_times": {"this_property": ["HSE06 single point with band energies, 2 runs (24 atoms, 20 k-points, bands at 3 k-points, spin-polarised): 9.3 to 9.4 min each on 32 vCPUs (Intel Xeon).", "PBEsol+U single point, 2 runs (24 atoms, 9 k-points, spin-polarised): 24 to 45 s each on 4 vCPUs (Intel Xeon).", "PBEsol+U search for the lowest filling of the orbitals (24 atoms, 9 k-points, spin-polarised, light settings): 45 s on 4 vCPUs (Intel Xeon).", "r²SCAN single point with independent-particle optics, 2 runs (24 atoms, 80 k-points, spin-polarised): 1.9 min (1 k-point for the optics, 60 empty bands) and 38 min (130 empty bands, k·p interpolation between the k-points) on 16 vCPUs (Intel Xeon).", "Together these used 21 vCPU-hours."]}}